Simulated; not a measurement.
{"formula": "Au2(SeO3)2(SeO4)", "space_group": "Cmc2_1", "property": "point defect", "of": {"defect": "Co on Au's site"}, "method": {"name": "r²SCAN+rVV10 supercell at one k-point, searched from several starting structures in PBEsol, relaxed in VASP, given its energies by single points in our DFT code, corrected for its size, and set against HSE06's band edges", "program": "VASP 6.6.1 for the supercells' structures, with our DFT code for their energies, our DFT code for the band edges and the permittivity, and pydefect 0.10.1 for the correction", "known_error": "Twenty-nine levels of Ti to Cu, nearly all in tetrahedral semiconductors, were 0.2 eV from measured ones on average, but both in gaps of over 3.5 eV were 0.8 too high; formation energies were 0.5 eV off for Schottky and Frenkel pairs, nearly all in halides, and a like calculation of neutral oxygen vacancies was 0.8 eV off. All those tests but the oxygen vacancies' had VASP's energies for the supercells, and not our DFT code's. The cells weren't relaxed again in our DFT code, which would usually change the energies only slightly. A capture's relaxation and emission peak are more sensitive to that."}, "notes": ["Charges from +4 to −2 were calculated, in a supercell of 90 atoms whose images lie 10.4 Å apart. There, at one mean-value k-point, away from Γ, VASP relaxed 40 defect structures with PBEsol, and then, with r²SCAN+rVV10, the best at each charge that the defect held. A relaxation stops, often at its first step in the second functional, once it is predicted to gain under 4 meV more in the first or 8 meV in the second, and that gain is counted. One that runs out of steps may have up to 50 meV left. The size correction (after Kumagai and Oba) uses a static permittivity of 4.3 to 8.4 by axis.", "Where Co has a partly filled d or f shell, its levels are less sure, since r²SCAN misplaces such a shell.", "The remaining notes are on the crystal's structure and ground state.", "In our tests on compounds of Rh, Ir, Pd, Pt or Au with oxygen or a halogen, the gap in r²SCAN+rVV10 was typically 30 to 50% narrower than HSE06's, which may itself be too wide."], "caution": "Some of these results are doubtful; see the notes after them.", "structure": {"cell": {"a": 16.738, "b": 6.293, "c": 8.269}, "sites": [["Au", "8b", 0.1597, 0.0324, 0], ["Se", "4a", 0, 0.1351, 0.6558], ["Se", "8b", 0.1605, 0.4587, 0.3785], ["O", "4a", 0, 0.2349, 0.476], ["O", "4a", 0, 0.2897, 0.8111], ["O", "8b", 0.0793, 0.0362, 0.1783], ["O", "8b", 0.1533, 0.3461, 0.0219], ["O", "8b", 0.1698, 0.2776, 0.535], ["O", "8b", 0.2402, 0.0287, 0.8212]], "relaxed_in": "r²SCAN+rVV10", "starting_structure": "a measured one from the Crystallography Open Database"}, "values": {"host_band_gap_eV": 2.67, "stable_charges": [1, 0, -1], "transition_levels": [{"charges": "+1/0", "above_valence_band_eV": 0.74, "below_conduction_band_eV": 1.93}, {"charges": "0/-1", "above_valence_band_eV": 2.42, "below_conduction_band_eV": 0.24}], "formation_energy_with_fermi_level_at_valence_band_top_eV": {"+3": 1.06, "+1": 0.26, "0": 0.99, "-1": 3.42}, "formation_energy_with_fermi_level_in_mid_gap_eV": 0.99, "growth_for_these_energies": {"chemical_potentials_from_elements_at_0_K_eV": {"Co": -3.49, "Au": -0.43}, "in_equilibrium_with": ["solid Au₂O₃ from the Materials Project", "solid CoO₂"]}, "unpaired_electrons": {"+1": 3, "0": 2, "-1": 3}, "capture_of_a_carrier": {"charge_before": 1, "captures": "electron", "zero_phonon_line_eV": 1.93, "relaxation_energy_eV": 0.42, "mean_phonon_energy_meV": 64, "huang_rhys_factor": null, "classical_barrier_to_nonradiative_capture_eV": null, "emission_peak_if_radiative_eV": 1.51, "emission_width_at_300_K_eV": 0.42}}, "ground_state": {"method": "r²SCAN+rVV10", "program": "our DFT code", "energy_above_hull_meV_per_atom": 8, "magnetic_order": "none"}, "notes_on_the_results": {"notes": ["Aligned by the mean electrostatic potential, HSE06's valence-band top lies 0.86 eV below r²SCAN+rVV10's, and its conduction-band bottom 0.47 eV above r²SCAN+rVV10's, whose gap is 1.34 eV with the supercell's settings. These values leave out spin–orbit coupling, which widens the ground state's gap by 0.08 eV. Unless it is said below, a deep level stays put while those edges move, so its depth changes by that edge's shift.", "The formation energies and levels are from single points in our DFT code with r²SCAN+rVV10, at the same k-point, on the structures that VASP relaxed: the perfect cell's and the defect's at charges of +4, +3, +1, 0, −1 and −2. The elements' energies are our DFT code's too, as the chemical potentials are. The structures, the spins, the orbitals that decide which states count and the relaxation that follows a capture are VASP's. So are r²SCAN's own gap and band edges above. Any other structure's energy is VASP's, plus the two codes' difference at the nearest of those charges.", "At a charge of +1, with three unpaired electrons and 75% of the atoms' spin on one Co, it has 5 O at 1.81 to 2.13 Å, where Au had 4 O at 1.99 Å, and lies 0.5 Å off the site, and one O atom has moved 0.8 Å off its site. At a charge of 0, with two unpaired electrons and 92% of the atoms' spin on one Co, it has 4 O at 1.84 to 1.87 Å, where Au had 4 O at 1.99 Å, and lies 0.4 Å off the site. At a charge of −1, with three unpaired electrons and 89% of the atoms' spin on one Co, it has 5 O at 1.94 to 2.29 Å, where Au had 4 O at 1.99 Å, and lies 0.4 Å off the site.", "By these energies the crystal can't form from O₂ at 1000 K and 1 bar (−1.10 eV for O), so, of the growths that its competing phases allow, the one that needs the least of that gas is taken, whether or not it is the best. These energies put the crystal 4 meV per atom above its competing phases of other formulas, which is within the functional's error, so it is taken as level with them, which narrows the chemical potentials' range or fixes them.", "At a charge of +1 the defect can capture an electron from the conduction-band bottom, which frees 1.93 eV. The atoms then move, by 2.5 amu^½ Å in mass-weighted distance, and give 0.42 eV to phonons, so the emission peaks at 1.51 eV. Of that relaxation, 0.13 eV is the correction for the cell's size, mostly for the ions' polarisation beyond it. The motion and its forces are only those within the cell. By the forces that set off that motion, the phonons' mean energy is 64 meV. That makes the band 0.39 eV wide at half its height in the cold, and 0.42 eV at 300 K. The classical barrier to capture and the Huang–Rhys factor are too sensitive to the small forces that were left on the initial structure to be given. Any error in HSE06's gap passes into these energies. Stiff modes rule the phonons' mean energy, so a Huang–Rhys factor made from it would be a lower bound. This isn't the light of a transition within Co's own d or f shells, which wasn't calculated. In our tests in GaN, this method's emission peaks were 0.15 to 0.9 eV too low.", "With the Fermi level at the valence-band top, the formation energy is 3.41 eV at a charge of +4 and 8.29 eV at −2. By these runs those charges are never stable, and in a larger cell the defect may not keep them.", "At a charge of +3, where it isn't stable, the last carriers may be the band's own, which only so small a cell holds near the defect. The size correction reaches 1.8 eV, so the energy at a charge of +3 is less sure. The level (+1/0) lies inside r²SCAN's own valence band, and would leave the gap if it moved with that edge to HSE06's. The level (0/−1) lies inside r²SCAN's own conduction band, and would leave the gap if it moved with that edge to HSE06's. Only the nearest neighbours are listed, so longer bonds may be left out. HSE06 often makes so wide a gap too narrow, by a few tenths of an eV or, in the widest, by over 2 eV, so levels may lie further from one edge or both than is given, and one just inside the true gap may be missed. The edges' error also passes into the formation energies of charged states, and of those with a shallow or localised carrier."]}, "run_times": {"this_property": ["Our DFT code, r²SCAN single point (30 atoms, 24 k-points): 29 s on 4 vCPUs (AMD EPYC).", "Our DFT code, r²SCAN single point (30 atoms, 96 k-points): 18 s on 16 vCPUs (AMD EPYC).", "Our DFT code, r²SCAN single point with band energies (30 atoms, 24 k-points, bands at 49 k-points): 26 s on 16 vCPUs (AMD EPYC).", "Our DFT code, r²SCAN single point with band energies, 2 runs (30 atoms): 30 s (24 k-points, bands at 8 k-points) and 31 s (48 k-points, bands at 4 k-points) on 4 vCPUs.", "Our DFT code, HSE06 single point (30 atoms, 48 k-points): 2.3 min on 32 vCPUs (AMD EPYC).", "Our DFT code, r²SCAN DFPT Γ-point phonons, permittivity and Born charges with their ground state (30 atoms, 48 k-points, further k-points of its own for the field's response): 12 s on one H100 GPU.", "pydefect, finite-size charge corrections, 44 runs: 2 to 4 s each on 4 vCPUs, summing to 1.8 min.", "Our DFT code, r²SCAN+rVV10 single point, 7 runs (90 atoms, 1 k-point): from 64 s to 3.6 min (spin-polarised, charged cell) on 4 vCPUs (Intel Xeon), summing to 15 min.", "Our DFT code, r²SCAN+rVV10 single point with band energies (30 atoms, 48 k-points, bands at 4 k-points): 30 s on 4 vCPUs (Intel Xeon).", "Its runs, timed or not, include those on the perfect crystal, and any on an element, but not those behind its hull of competing phases."]}}